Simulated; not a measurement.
{"formula": "CaPd5Sb2", "space_group": "Immm", "property": "Mössbauer parameters", "of": {"nucleus": "121Sb"}, "method": {"name": "r²SCAN", "program": "dft", "known_error": "In our tests its isomer shifts missed 16 measured ones by 0.5 mm/s on average, and its quadrupole couplings missed 83 measured ones of various elements, three of them Sb's, by 10% in the median."}, "notes": ["The parameters are for atoms at rest. Velocities are for the γ ray of 37.13 keV. The coupling is eQVzz, for the ground level's tabulated quadrupole moment Q of −543 mb (Stone, IAEA, INDC(NDS)-0833, 2021).", "The isomer shift is against InSb, from the density at the nucleus by a straight line that is fitted to the measured shifts of 16 sites. In our tests that line put InSb itself at +0.47 mm/s, and not at zero. How well it ranks similar crystals hasn't been tested.", "Spin–orbit coupling is left out, which can move the gradients at and beside Sb. In our tests it moved some heavy elements' by next to nothing, and Bi's in Bi₂Se₃ by over half."], "structure": {"cell": {"a": 4.062, "b": 7.418, "c": 10.369}, "sites": [["Ca", "2a", 0, 0, 0], ["Pd", "2d", 0.5, 0, 0.5], ["Pd", "8l", 0, 0.1904, 0.3619], ["Sb", "4j", 0.5, 0, 0.2496]], "relaxed_in": "r²SCAN", "starting_structure": "a calculated one from the Alexandria database"}, "values": {"sites": {"Sb": {"isomer_shift_mm_per_s": 1.57, "quadrupole_coupling_mm_per_s": -6.24, "Vzz_1e21_V_per_m2": 14.2, "asymmetry": 0.48, "Vzz_axis": "along a"}}}, "ground_state": {"method": "r²SCAN", "program": "dft", "energy_above_hull_meV_per_atom": 90, "magnetic_order": "none"}, "notes_on_the_results": {"notes": ["By Löwdin's projections, Sb's valence shell holds 1.55 s and 3.47 p electrons, of which the p orbital along the axis of Vzz holds 1.09 electrons, and the two across it 1.19 each on average. These counts move charge from anions to cations, so they compare only between sites with like neighbours, and to about 0.03 electron. In our tests an imbalance of under 0.2 electron followed the gradient poorly. In a few test crystals an s electron was worth about −19 mm/s of shift, and a p electron +1."]}, "run_times": {"this_property": ["r²SCAN single point with electric field gradients, 2 runs (8 atoms): 15 s (1,296 k-points) and 17 s (2,560 k-points) on 16 vCPUs (AMD EPYC).", "r²SCAN single point (8 atoms, 576 k-points): 22 s on 4 vCPUs (AMD EPYC).", "Together these used 10 vCPU-minutes."]}}